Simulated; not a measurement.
{"formula": "C16H16BrNO2", "space_group": "P-1", "property": "refractive index and optical absorption", "method": {"name": "r²SCAN+rVV10 by independent particles, moved to HSE06's gap, without excitons, local fields, phonons or spin–orbit coupling", "program": "dft", "known_error": "In our tests on three crystals of molecules or rare-gas atoms the refractive index was 6 to 9% too high, partly because their relaxed cells are denser than the measured ones."}, "notes": ["Local fields, which are strong in a molecule or a molecular ion, would lower the index most along its bonds, and can halve the birefringence, though they hardly changed a carbonate's.", "The onsets rest on HSE06's gap, which is too narrow in such crystals, and leave out excitons, which lower a real edge and so take back much of that error, or reverse it. In our two tests, that gap lay 0.3 and 0.4 eV above the measured edge of absorption.", "Coordinates of k are in the reciprocal axes of the conventional cell.", "The remaining notes are on the crystal's structure and ground state.", "In a crystal of molecules, the gap in r²SCAN+rVV10 was typically 35 to 45% narrower than by G₀W₀ in our tests."], "structure": {"cell": {"a": 7.547, "b": 9.303, "c": 9.561, "alpha": 104.84, "beta": 93.64, "gamma": 92.47}, "sites": [["C", "2i", 0.0142, 0.1833, 0.1286], ["C", "2i", 0.078, 0.0861, 0.2215], ["C", "2i", 0.0713, 0.3253, 0.1508], ["C", "2i", 0.1602, 0.1714, 0.3703], ["C", "2i", 0.1952, 0.409, 0.2775], ["C", "2i", 0.274, 0.3097, 0.3661], ["C", "2i", 0.2923, 0.0806, 0.4346], ["C", "2i", 0.2928, 0.6276, 0.1834], ["C", "2i", 0.3407, 0.5038, 0.2346], ["C", "2i", 0.3455, 0.4349, 0.7832], ["C", "2i", 0.3952, 0.3147, 0.8307], ["C", "2i", 0.4059, 0.1244, 0.9309], ["C", "2i", 0.4271, 0.7145, 0.1501], ["C", "2i", 0.4233, 0.6542, 0.6918], ["C", "2i", 0.4742, 0.1385, 0.3991], ["C", "2i", 0.481, 0.5275, 0.7511], ["H", "2i", 0.0241, 0.3884, 0.0761], ["H", "2i", 0.0266, 0.9944, 0.7672], ["H", "2i", 0.0782, 0.8672, 0.9644], ["H", "2i", 0.1144, 0.4868, 0.35], ["H", "2i", 0.1828, 0.0189, 0.1681], ["H", "2i", 0.1547, 0.654, 0.1727], ["H", "2i", 0.2068, 0.4574, 0.7682], ["H", "2i", 0.2642, 0.9618, 0.3864], ["H", "2i", 0.2846, 0.1015, 0.5513], ["H", "2i", 0.3065, 0.3765, 0.479], ["H", "2i", 0.3174, 0.7106, 0.7537], ["H", "2i", 0.373, 0.0051, 0.8878], ["H", "2i", 0.3624, 0.6086, 0.5796], ["H", "2i", 0.3971, 0.1614, 0.0487], ["H", "2i", 0.4486, 0.799, 0.5001], ["H", "2i", 0.4448, 0.9498, 0.6562], ["O", "2i", 0.2889, 0.2047, 0.8596], ["O", "2i", 0.4161, 0.8416, 0.1031], ["N", "2i", 0.4318, 0.2388, 0.3074], ["Br", "2i", 0.0338, 0.7657, 0.5008]], "relaxed_in": "r²SCAN+rVV10", "starting_structure": "a measured one from the Crystallography Open Database"}, "values": {"refractive_index_at_long_wavelengths": 1.77, "electronic_permittivity": 3.12, "refractive_index_at_589_nm": 1.8, "refractive_index_at_589_nm_by_polarisation": {"at 31° from c": 1.66, "at 22° from a": 1.83, "at 29° from b": 1.91}, "birefringence_at_long_wavelengths": 0.211, "birefringence_at_589_nm": 0.241, "abbe_number": 28, "onset_of_direct_absorption_at_1_per_μm_eV": 4.32, "onset_above_band_gap_eV": 0.16, "onset_of_direct_absorption_at_10_per_μm_eV": 4.42, "direct_absorption_at_589_nm_per_μm": 0, "efficiency_of_an_ideal_solar_cell_0.5_μm_thick_by_direct_absorption_percent": 0.0}, "ground_state": {"method": "r²SCAN+rVV10", "program": "dft", "energy_above_hull_meV_per_atom": 252, "magnetic_order": "none"}, "notes_on_the_results": {"notes": ["Every transition is moved up by 0.87 eV, which makes the least direct gap 4.23 eV, as in HSE06. The band gap in HSE06 is 4.16 eV, and without phonons nothing is absorbed between the two.", "The transition across r²SCAN+rVV10's least direct gap, at a point near k = (−0.5, 0.28, 0.1), is forbidden or nearly so: its Kane energy 2|p|²/m is under 0.01 eV. The first transition at that point whose mean Kane energy is 1 eV or more lies 1.06 eV higher.", "Some polarisation reaches 1 per μm at 4.29 eV, and at 4.45 eV all of them do, a spread of 0.17 eV. The first polarisation lies at 42° from a and the last at 39° from c, 39° apart.", "Up to 11 eV, the mean ε₂, smoothed by 0.1 eV, has peaks of 1.4 at 4.5 eV, 2.0 at 5.3 eV, 2.9 at 6.5 eV and 1.7 at 8.5 eV.", "The remaining notes are on the crystal's structure and ground state.", "Its volume ends 7% smaller than in the measured structure from which it began. The calculation leaves out thermal and zero-point expansion."]}, "run_times": {"this_property": ["HSE06 single point with band energies (72 atoms, 8 k-points, bands at 5 k-points): 32 s on 32 vCPUs (Intel Xeon).", "r²SCAN+rVV10 single point with independent-particle optics (72 atoms, 36 k-points, 268 bands, k·p interpolation between the k-points): 52 s on 16 vCPUs (Intel Xeon).", "r²SCAN+rVV10 single point with independent-particle optics (72 atoms, 36 k-points, 1 k-point for the optics, 98 empty bands): 35 s on 16 vCPUs (Intel Xeon).", "Together these used 40 vCPU-minutes."]}}